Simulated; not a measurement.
{"material": "amorphous SiO₂/largely crystalline HfO₂ with an oxide layer of 75% Ba and 25% Cs", "family": "dipole layers between amorphous silica and largely crystalline hafnia", "design": {"dopant": "Ba", "codopant": "Cs", "share": 25}, "added_cations_1e14_per_cm2": {"Ba": 5.44, "Cs": 1.81}, "method": "Learned potentials made this structure. NEP89 quenched the two films, and PET-MAD relaxed them, and then, with every mass set to 25 u, melted the middle of the stack at 5000 K, held it at 3200 K for 4.5 ps, cooled it to 1400 K in 9 ps and then to 100 K, and relaxed it. r²SCAN at 500 eV (PAW, Γ point, dipole correction) then relaxed it for up to 12 steps, towards 0.12 eV/Å. Atoms tagged 0 stayed where the potentials put them, and those tagged 2 moved as one body. The undoped stacks' and crystalline oxides' values were calculated beforehand in the DFT code, with the same PAW files. A threshold shift is the vacuum step of a blank, which is the same stack with a layer of HfO₂, less this stack's.", "check_against_measurements": "This method missed its check: for six elements, differences between mean shifts were 0.32 V off, where 0.25 was allowed and predicting no change gives 0.44. That supports a large change's direction, and not its size. The other quantities are unchecked. No measured shift was compared for Ba. No measured shift was compared for Cs.", "limits": "There is no silicon channel, gate metal or fixed charge, and the layer was put at the interface by hand. The potentials have no explicit long-range electrostatics. PET-MAD's energies favour large dipoles more than r²SCAN's do, so it probably exaggerates differences between layers. The slab's free faces can set its gap. The melt's height is fixed by an assumed volume for each oxide, which the added thickness mostly repeats.", "note": "This is one small glass. Its step scatters from glass to glass by 0.6 to 1.2 V, depending on the layer, so only the mean of many is a prediction. A state's shares are as the DFT code divides it among the atoms, and another division would give other shares.", "zero_of_the_shifts": "The blank only adds HfO₂ to HfO₂, which should shift nothing, yet its vacuum step lies 0.26 ± 0.05 V from that of the stack with no layer, for an unknown cause. So the zero of these shifts is unsure by about that much, and those from the blank were mostly more negative than the measured ones.", "threshold_shift_of_all_cells_V": {"mean": -1.542, "standard_error": 0.089, "cells": 127, "mean_from_the_stack_with_no_layer": -1.273}, "r2SCAN": {"vacuum_step_hafnia_less_silica_eV": -0.629, "slab_gap_eV": 3.929, "highest_filled_state_shares": {"O": 0.92, "Si": 0.0, "Hf": 0.06, "Ba": 0.0, "Cs": 0.02}, "lowest_empty_state_shares": {"O": 0.58, "Si": 0.02, "Hf": 0.21, "Ba": 0.17, "Cs": 0.02}, "threshold_shift_V": -1.051, "largest_force_left_eV_per_angstrom": 0.112, "dopants": {"Ba": {"effective_coordination_number": 6.03, "oxygen_bond_angstrom": 2.726, "share_of_its_oxygens_on_Si": 0.63, "share_of_its_oxygens_on_Hf": 0.37}, "Cs": {"effective_coordination_number": 5.19, "oxygen_bond_angstrom": 3.034, "share_of_its_oxygens_on_Si": 0.58, "share_of_its_oxygens_on_Hf": 0.5}}, "Si_O_Si_bridges": 43, "oxygens_on_one_Si": 10, "O_O_bonds": 0}, "structure_from_the_learned_potentials": {"cell_angstrom": [10.5, 10.5, 30.0], "elements": "O O Si O O Si O Si Si O O O Si O O O O O O O O O O Si O O O O O Si Si O Si Si O O O O Si O O O O Si Si O Si Si Si O O Si Si O Si O O O Si O O O Si O Si O O Si O O O Si O O Hf O O O Hf O Hf O O O O O O Hf O O Hf O O O O O Hf O Hf O Hf O Hf O Hf Hf O Hf Hf Hf O Hf O O Hf O O Hf O Hf O Hf O O O O O O O O Hf Hf O Hf O O O O Hf O Hf O O O Ba Ba Cs O Ba Ba O O Ba O Cs O O Ba O", "tags": "101110010000011110111100011001100101111000100010100000101101001000011010121221211211122112111121122211222212222121212122112212211112111222211212111111111111111", "positions_angstrom": [[6.827, 7.635, 11.42], [4.267, 9.809, 8.756], [3.691, 1.035, 13.265], [9.534, 4.517, 10.583], [9.573, 0.646, 12.933], [1.011, 0.326, 6.709], [6.202, 9.382, 6.836], [8.555, 9.899, 12.632], [4.406, 6.244, 7.178], [1.91, 1.123, 5.608], [3.037, 5.492, 7.568], [6.726, 3.792, 5.148], [10.164, 8.204, 6.596], [1.068, 6.59, 10.015], [0.257, 3.006, 13.028], [6.776, 10.02, 15.691], [8.292, 2.586, 11.755], [7.624, 4.59, 7.566], [2.226, 9.257, 10.396], [9.066, 8.62, 13.411], [4.662, 1.711, 12.23], [2.757, 10.323, 12.726], [8.337, 10.475, 7.826], [10.288, 6.881, 9.138], [7.386, 8.302, 8.875], [1.9, 3.776, 9.279], [8.352, 9.687, 10.987], [5.408, 3.419, 7.43], [9.9, 5.67, 8.132], [6.069, 9.971, 14.289], [5.51, 7.674, 12.374], [10.489, 1.35, 7.414], [3.357, 1.663, 6.134], [2.964, 2.84, 10.155], [8.288, 2.269, 6.495], [2.381, 3.183, 11.607], [4.403, 3.439, 9.902], [4.41, 8.561, 11.51], [7.913, 8.227, 10.401], [9.252, 4.658, 5.644], [2.946, 2.609, 7.415], [0.332, 9.541, 5.983], [4.681, 0.352, 14.395], [2.288, 4.052, 7.744], [7.985, 3.82, 6.176], [8.599, 2.178, 9.13], [8.48, 3.429, 10.287], [4.647, 9.438, 7.215], [2.759, 10.267, 9.282], [0.233, 6.815, 5.961], [1.908, 10.267, 7.933], [6.268, 4.406, 8.419], [8.918, 1.454, 7.733], [4.84, 5.424, 5.812], [1.869, 3.319, 13.132], [10.433, 8.205, 8.21], [2.177, 7.708, 12.644], [6.914, 3.905, 9.854], [7.622, 9.087, 7.49], [9.142, 7.219, 10.284], [4.16, 0.255, 6.362], [5.475, 5.844, 8.386], [9.334, 2.248, 13.01], [4.175, 7.852, 6.968], [10.364, 5.351, 6.6], [8.543, 8.26, 6.437], [1.026, 4.237, 6.743], [2.826, 8.937, 11.899], [5.653, 8.46, 13.796], [4.233, 2.712, 5.218], [7.058, 10.489, 13.063], [5.255, 3.833, 5.833], [7.804, 0.447, 20.145], [6.652, 0.74, 24.791], [9.617, 1.014, 19.398], [6.655, 4.239, 24.801], [1.4, 0.737, 24.792], [9.289, 1.306, 17.335], [2.696, 9.48, 24.423], [10.245, 9.396, 19.107], [1.512, 5.995, 20.79], [9.422, 2.487, 23.032], [0.475, 2.479, 19.243], [8.249, 5.59, 19.603], [5.41, 0.73, 21.261], [9.093, 7.739, 24.844], [6.7, 5.986, 22.84], [6.582, 6.099, 20.693], [5.837, 4.277, 21.187], [6.696, 9.489, 22.834], [4.004, 7.965, 19.257], [0.322, 0.555, 21.094], [2.674, 7.607, 20.754], [5.321, 7.72, 21.17], [6.701, 2.496, 22.838], [0.335, 6.136, 19.076], [2.054, 5.249, 17.74], [1.448, 5.983, 22.84], [2.698, 2.483, 24.426], [6.652, 7.74, 24.793], [9.317, 7.545, 19.365], [0.154, 4.458, 21.189], [7.948, 9.486, 24.418], [4.168, 9.482, 23.032], [0.034, 0.737, 23.318], [7.949, 2.485, 24.422], [3.131, 4.494, 16.46], [7.949, 5.986, 24.425], [2.697, 5.981, 24.427], [0.034, 7.736, 23.319], [3.842, 7.733, 24.85], [6.553, 2.367, 20.536], [3.846, 4.232, 24.852], [8.739, 2.665, 14.483], [5.283, 7.734, 23.322], [0.128, 7.652, 21.154], [4.171, 5.984, 23.039], [9.204, 3.044, 16.408], [1.4, 7.733, 24.795], [0.037, 4.237, 23.322], [5.256, 2.471, 19.226], [1.293, 9.332, 20.633], [9.093, 0.734, 24.843], [9.42, 9.487, 23.026], [5.609, 6.371, 18.923], [3.841, 0.728, 24.845], [1.451, 2.493, 22.838], [5.48, 9.258, 18.978], [2.575, 4.76, 19.612], [2.793, 9.766, 19.46], [6.469, 9.544, 20.649], [5.288, 4.236, 23.326], [2.904, 7.094, 17.789], [6.976, 5.985, 17.428], [2.676, 2.136, 13.967], [4.173, 2.486, 23.038], [1.447, 9.484, 22.836], [9.096, 4.234, 24.846], [5.282, 0.734, 23.32], [8.435, 2.817, 19.734], [9.866, 4.161, 19.386], [1.404, 4.236, 24.8], [8.438, 7.412, 17.563], [9.421, 5.986, 23.036], [10.469, 6.238, 12.396], [5.992, 1.23, 10.371], [4.344, 0.883, 17.174], [7.739, 4.134, 17.0], [3.638, 6.58, 14.919], [3.322, 5.843, 10.734], [5.996, 6.282, 15.904], [2.903, 1.237, 9.893], [2.874, 2.225, 20.428], [4.998, 6.212, 12.67], [5.868, 3.752, 14.143], [0.087, 4.239, 17.276], [7.813, 7.947, 20.573], [9.059, 9.393, 15.982], [2.054, 4.827, 13.577]]}, "structure_after_r2SCAN": {"cell_angstrom": [10.5, 10.5, 30.0], "elements": "O O Si O O Si O Si Si O O O Si O O O O O O O O O O Si O O O O O Si Si O Si Si O O O O Si O O O O Si Si O Si Si Si O O Si Si O Si O O O Si O O O Si O Si O O Si O O O Si O O Hf O O O Hf O Hf O O O O O O Hf O O Hf O O O O O Hf O Hf O Hf O Hf O Hf Hf O Hf Hf Hf O Hf O O Hf O O Hf O Hf O Hf O O O O O O O O Hf Hf O Hf O O O O Hf O Hf O O O Ba Ba Cs O Ba Ba O O Ba O Cs O O Ba O", "tags": "101110010000011110111100011001100101111000100010100000101101001000011010121221211211122112111121122211222212222121212122112212211112111222211212111111111111111", "positions_angstrom": [[6.714, 7.559, 11.396], [4.267, 9.809, 8.756], [3.549, 0.94, 13.225], [9.514, 4.473, 10.605], [9.493, 0.522, 12.89], [1.011, 0.326, 6.709], [6.202, 9.382, 6.836], [8.437, 9.808, 12.667], [4.406, 6.244, 7.178], [1.91, 1.123, 5.608], [3.037, 5.492, 7.568], [6.726, 3.792, 5.148], [10.164, 8.204, 6.596], [1.054, 6.591, 10.025], [0.201, 2.82, 12.861], [6.671, 10.076, 15.688], [8.218, 2.518, 11.728], [7.624, 4.59, 7.566], [2.232, 9.231, 10.389], [8.864, 8.515, 13.474], [4.47, 1.537, 12.098], [2.551, 10.235, 12.79], [8.337, 10.475, 7.826], [10.288, 6.881, 9.138], [7.386, 8.302, 8.875], [1.926, 3.785, 9.286], [8.275, 9.596, 11.022], [5.408, 3.419, 7.43], [9.9, 5.67, 8.132], [5.98, 9.95, 14.284], [5.439, 7.631, 12.44], [10.489, 1.35, 7.414], [3.357, 1.663, 6.134], [2.965, 2.84, 10.196], [8.288, 2.269, 6.495], [2.421, 3.32, 11.638], [4.418, 3.393, 9.907], [4.356, 8.586, 11.624], [7.847, 8.147, 10.414], [9.252, 4.658, 5.644], [2.946, 2.609, 7.415], [0.332, 9.541, 5.983], [4.575, 0.295, 14.336], [2.288, 4.052, 7.744], [7.985, 3.82, 6.176], [8.599, 2.178, 9.13], [8.453, 3.401, 10.293], [4.647, 9.438, 7.215], [2.746, 10.272, 9.293], [0.233, 6.815, 5.961], [1.908, 10.267, 7.933], [6.268, 4.406, 8.419], [8.918, 1.454, 7.733], [4.84, 5.424, 5.812], [1.755, 3.262, 13.122], [10.433, 8.205, 8.21], [2.098, 7.611, 12.603], [6.904, 3.905, 9.852], [7.622, 9.087, 7.49], [9.099, 7.166, 10.266], [4.16, 0.255, 6.362], [5.475, 5.844, 8.386], [9.267, 2.121, 12.962], [4.175, 7.852, 6.968], [10.364, 5.351, 6.6], [8.543, 8.26, 6.437], [1.026, 4.237, 6.743], [2.74, 8.882, 11.924], [5.662, 8.388, 13.868], [4.233, 2.712, 5.218], [6.946, 10.462, 13.036], [5.255, 3.833, 5.833], [7.252, -0.05, 20.149], [6.083, 0.246, 24.816], [9.083, 0.542, 19.434], [6.086, 3.745, 24.826], [0.832, 0.243, 24.816], [8.947, 0.825, 17.351], [2.127, 8.986, 24.447], [9.692, 8.889, 19.133], [0.958, 5.503, 20.815], [8.853, 1.993, 23.057], [-0.052, 2.008, 19.301], [7.689, 5.098, 19.654], [4.851, 0.251, 21.278], [8.524, 7.245, 24.868], [6.131, 5.492, 22.864], [5.999, 5.614, 20.706], [5.271, 3.784, 21.212], [6.128, 8.995, 22.859], [3.451, 7.531, 19.297], [-0.255, 0.063, 21.124], [2.092, 7.132, 20.756], [4.736, 7.241, 21.178], [6.132, 2.002, 22.862], [-0.208, 5.641, 19.094], [1.623, 4.8, 17.751], [0.88, 5.489, 22.864], [2.13, 1.989, 24.45], [6.084, 7.246, 24.817], [8.767, 7.039, 19.438], [-0.417, 3.983, 21.206], [7.379, 8.992, 24.442], [3.6, 8.988, 23.057], [-0.534, 0.243, 23.342], [7.38, 1.991, 24.446], [2.802, 4.132, 16.524], [7.38, 5.492, 24.449], [2.128, 5.487, 24.452], [-0.535, 7.242, 23.343], [3.273, 7.239, 24.874], [6.026, 1.876, 20.57], [3.278, 3.738, 24.876], [8.672, 2.528, 14.428], [4.714, 7.24, 23.346], [-0.44, 7.152, 21.187], [3.602, 5.49, 23.063], [8.893, 2.569, 16.424], [0.832, 7.239, 24.819], [-0.531, 3.743, 23.347], [4.776, 2.016, 19.221], [0.722, 8.845, 20.66], [8.524, 0.24, 24.867], [8.851, 8.993, 23.051], [5.086, 5.897, 18.913], [3.272, 0.234, 24.87], [0.882, 1.999, 22.863], [4.926, 8.81, 18.993], [2.068, 4.3, 19.649], [2.232, 9.324, 19.518], [5.92, 9.07, 20.67], [4.719, 3.742, 23.35], [2.384, 6.695, 17.779], [6.53, 5.449, 17.495], [2.589, 2.083, 13.92], [3.605, 1.992, 23.063], [0.878, 8.99, 22.86], [8.528, 3.74, 24.87], [4.714, 0.24, 23.344], [7.922, 2.313, 19.798], [9.339, 3.669, 19.398], [0.835, 3.742, 24.824], [7.927, 6.91, 17.614], [8.852, 5.492, 23.06], [10.398, 6.177, 12.39], [6.008, 1.158, 10.368], [3.892, 0.525, 17.126], [7.471, 3.66, 17.118], [3.423, 6.276, 15.006], [3.343, 5.885, 10.634], [5.725, 5.766, 15.864], [2.795, 1.246, 9.909], [2.365, 1.72, 20.441], [4.881, 6.177, 12.696], [5.865, 3.632, 13.814], [-0.237, 3.731, 17.272], [7.236, 7.456, 20.606], [8.731, 8.899, 16.133], [1.773, 4.735, 13.704]]}, "run_times": ["melt and quench of 2 cells with the learned potential PET-MAD, 64 runs (159 atoms): 1,975 to 6,452 s each on 4 vCPUs (AMD EPYC, Intel Xeon).", "r²SCAN relaxation, 127 runs (159 atoms): 155 to 1,009 s each on 16 vCPUs (AMD EPYC, Intel Xeon).", "HSE06 single point, 4 runs (159 atoms): 439 to 896 s each on 16 vCPUs (AMD EPYC, Intel Xeon).", "r²SCAN relaxation (159 atoms): 468 s on 16 vCPUs (AMD EPYC)."]}